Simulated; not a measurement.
{"formula": "Ba5Ga2Sb", "space_group": "I4/mcm", "property": "magnetic ground state among collinear orders", "method": {"name": "r²SCAN", "program": "dft", "known_error": "On metals with no moment on V to Ni or in an f shell in our tests, it told rightly whether a magnet has a net moment or is an antiferromagnet in 4 of 7, gave moments to 7 of 18 that have no magnetic order, and made weak magnets' moments several times too large. Its competing phases and elements may have used any of our builds. Put on one zero, their energies agreed within 0.13 meV per atom in nine of ten, but about one magnetic run in fifty ended in another state."}, "notes": ["The moments are spins alone, and a site's is that within a sphere whose radius is about 0.4 of its atom's shortest bond.", "A label such as Ba1 counts that element's sites, in the structure's order.", "The values with spin–orbit coupling rest on a further run, with no atom moved and the spins started along c. All the others leave it out.", "The polarisation is averaged over about 0.1 eV."], "caution": "Some of these results are doubtful; see the notes after them.", "values": {"magnetic_order": "ferromagnetic", "kind_of_order_is_decided_in_this_method": false, "net_moment_μB_per_formula_unit": 2.26, "magnetisation_T": 0.081, "site_moments_μB": {"Ba1": 0.06, "Ba2": 0.11, "Ga": 0.07}, "spin_polarisation_at_fermi_level_percent": 26, "with_spin_orbit": {"net_spin_moment_μB_per_formula_unit": 2.41}, "without_it_on_the_same_k_points": {"net_spin_moment_μB_per_formula_unit": 2.42}, "list_of_orders": [{"order": "parallel spins", "energy_meV_per_magnetic_atom": 0}, {"order": "parallel spins with another filling of the orbitals", "energy_meV_per_magnetic_atom": 5.7}, {"order": "no moments", "energy_meV_per_magnetic_atom": 26}]}, "structure": {"cell": {"a": 8.947, "c": 16.24}, "sites": [["Ba", "4c", 0, 0, 0], ["Ba", "16l", 0.1781, 0.6781, 0.1434], ["Ga", "8h", 0.3983, 0.8983, 0], ["Sb", "4a", 0, 0, 0.25]], "relaxed_in": "r²SCAN", "starting_structure": "a calculated one from the Alexandria database"}, "ground_state": {"method": "r²SCAN", "program": "dft", "energy_above_hull_meV_per_atom": 0}, "notes_on_the_results": {"notes": ["By their coarse meshes of k-points, the list's energies can be several meV off.", "The magnetic order is undecided, since the lowest states are too close to rank with confidence. One of them has a net moment of 1.4 μB per formula unit, and the values are for another. DFT often gives a metal weak moments that the real one lacks, so this one's may not be real.", "This is the lowest state found from seven collinear starts. The list's distances and energies, per Ba or Ga atom, are from rougher runs with fewer k-points, on the structure relaxed from parallel spins. With the two compared states relaxed and with the full k-points, the best other state lies 19.7 meV per Ba or Ga atom higher. Most of the moment lies outside the spheres of the atoms that count as magnetic, so these energies aren't couplings between those atoms' spins."]}}